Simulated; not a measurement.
{"formula": "La2Zn2Ge", "space_group": "C2/m", "property": "plasma frequency and Fermi velocity", "method": {"name": "r²SCAN", "program": "The DFT code and BoltzTraP2 26.3.1", "known_error": "In our tests on 28 metals, its plasma frequencies missed the measured ones by 13% in the median and were mostly too high, most of all in the magnets Fe and FeSn, at 1.7 and 2.6 times the measured."}, "notes": ["BoltzTraP2 interpolated the bands from 713 irreducible k-points. The sums over the Fermi surface are at 300 K, without spin–orbit coupling. The plasma frequency is Drude's, unscreened. All electrons are taken to have one mean free path λ, which isn't calculated. Correlations that make electrons heavier are left out.", "These are the figures of the magnetic order that is given, and can change much with that order."], "caution": "The crystal's structure or ground state is in some doubt; see the notes after the results.", "values": {"plasma_frequency_eV": 2.28, "rms_fermi_velocity_1e5_m_per_s": 2.83, "resistivity_times_mean_free_path_1e-16_ohm_m2": 28.9, "lowest_plasma_frequency_eV": 1.66, "highest_plasma_frequency_eV": 2.7, "resistivity_times_mean_free_path_along_best_axis_1e-16_ohm_m2": 20.7, "resistivity_times_mean_free_path_along_worst_axis_1e-16_ohm_m2": 51.2, "spin_polarisation_of_current_percent": 13}, "structure": {"cell": {"a": 11.536, "b": 4.216, "c": 11.445, "beta": 114.75}, "sites": [["La", "4i", 0.097, 0, 0.3975], ["La", "4i", 0.2992, 0, 0.8616], ["Zn", "4i", 0.0317, 0, 0.9104], ["Zn", "4i", 0.3684, 0, 0.3761], ["Ge", "4i", 0.4264, 0, 0.1815]], "relaxed_in": "r²SCAN", "starting_structure": "a calculated one from the Alexandria database"}, "ground_state": {"method": "r²SCAN", "program": "dft", "energy_above_hull_meV_per_atom": 74, "magnetic_order": "ferromagnetic", "kind_of_order_is_decided_in_this_method": false}, "notes_on_the_results": {"notes": ["The plasma frequency is 2.70 eV along b, 2.35 at 13° from a and 1.66 at 13° from the normal to the ab plane, with a root mean square of 2.28.", "The resistivity times λ is 20.7 × 10⁻¹⁶ Ω m² along b, 27.7 at 14° from a and 51.2 at 14° from the normal to the ab plane, with a harmonic mean of 28.9.", "The mean plasma frequency is 1.71 eV for the majority spin and 1.51 eV for the minority spin, which add in squares. In these sums the two spins have 0.30 and 0.32 states per eV and atom, with root-mean-square velocities of 3.05 and 2.60 × 10⁵ m/s. With one relaxation time, the current's spin polarisation is 13%, in favour of the majority spin.", "The remaining notes are on the crystal's structure and ground state.", "The magnetic order is undecided, since the lowest states are too close to rank with confidence. DFT often gives a metal weak moments that the real one lacks, so this one's may not be real."]}, "run_times": {"this_property": ["r²SCAN single point with band energies, 5 runs (10 atoms, 400 k-points, spin-polarised): from 43 s (bands at 96 k-points) to 85 s (bands at 320 k-points) on 16 vCPUs (AMD EPYC), summing to 5.6 min.", "BoltzTraP2, band interpolation and Boltzmann transport, 3 runs (10 atoms): from 3 s (11 bands, 96 irreducible k-points) to 4 s (13 bands, 713 irreducible k-points) on 4 vCPUs (AMD EPYC), summing to 11 s.", "Together these used 90 vCPU-minutes."]}}